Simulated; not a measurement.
{"formula": "Hf2NiPdCu2Ga2", "space_group": "P-4m2", "property": "optical response and colour of a metal", "method": {"name": "r²SCAN", "program": "dft", "known_error": "In our tests on 21 metals, its reflectance near 633 nm missed the measured one by 4 percentage points in the median, but by 19 to 28 in copper, TiN and AuAl₂, and in an earlier test by 38 in VN."}, "notes": ["The spectrum is that of independent particles, without local fields or spin–orbit coupling. The free electrons' damping isn't calculated, but taken as 0.1 eV. The transitions between bands are smeared by 0.1 eV, and their lifetimes, which would smooth peaks and dips, are left out.", "A reflectance is a flat surface's at normal incidence, and the colour is that of its mirror reflection in daylight. They and ε are means over polarisations. The film is free-standing and has that mean ε, and the sunlight is AM1.5G. The sphere is far smaller than the wavelength, and a value for a range is a mean over photon energy. The dip is the lowest clear local minimum from 390 to 750 nm, and its place is only rough.", "r²SCAN puts the filled d bands of Cu too high, so any transitions from them begin too low, in a true metal by some tenths of an eV.", "The lowest plasmon is taken as the first energy at which ε₁ rises through zero with an ε₂ under 2, or under 5 if that zero is sharp. The strongest peak of energy loss can lie far higher. Over 8 eV ε₁ often grazes zero, so the plasmon can be many eV wide, and another zero could have counted. Its energy hasn't been tested against measurement."], "structure": {"cell": {"a": 4.321, "c": 6.31}, "sites": [["Hf", "2g", 0, 0.5, 0.2382], ["Ni", "1a", 0, 0, 0], ["Pd", "1c", 0.5, 0.5, 0.5], ["Cu", "1b", 0.5, 0.5, 0], ["Cu", "1d", 0, 0, 0.5], ["Ga", "2g", 0, 0.5, 0.7604]], "relaxed_in": "r²SCAN", "starting_structure": "a calculated one from the Open Quantum Materials Database"}, "values": {"unscreened_plasma_energy_of_free_electrons_eV": 3.79, "least_unscreened_plasma_energy_over_polarisations_eV": 3.65, "polarisation_of_plasmon_and_onset": "none, as they are those of the mean ε", "lowest_plasmon_eV": 14.28, "interband_onset_eV": null, "reflectance_percent": {"450 nm": 41, "550 nm": 44, "633 nm": 49, "650 nm": 51}, "permittivity_at_633_nm": {"ε1": 1.8, "ε2": 17}, "dip_in_reflectance": {"wavelength_nm": 410, "reflectance_percent": 39}, "interband_ε2": {"0.5 eV": 16, "0.75 eV": 27, "1 eV": 30, "1.25 eV": 30, "1.5 eV": 24, "2 eV": 16, "3 eV": 11, "5 eV": 13}, "colour_CIELAB": {"L*": 73, "a*": 2, "b*": 5, "C*": 5}, "sunlight_absorbed_by_an_opaque_piece_percent": 48, "daylight_through_a_10_nm_film_percent": 30, "width_of_hyperbolic_range_eV": 0.0, "absorption_of_a_small_sphere_in_water_um2_per_um3": {"400 to 700 nm": 14, "700 to 1350 nm": 5.1}, "mean_interband_ε2_from_800_to_2500_nm": 27}, "ground_state": {"method": "r²SCAN", "program": "dft", "energy_above_hull_meV_per_atom": 69, "magnetic_order": "none"}, "notes_on_the_results": {"notes": ["The free electrons' plasma energy is 3.79 eV (3.9 across c and 3.6 along c). The mean ε₁ first rises through zero at 0.58 eV, but with an ε₂ of 30 that is too damped to count as a plasmon. The lowest zero that is sharp, or has little loss, is the plasmon at 14.28 eV.", "Up to 8 eV, the mean ε₂ of the transitions between bands has local peaks of 32 at 1.1 eV and 15 at 4.6 eV. It is already over 1 at 0.3 eV, the lowest energy that is looked at, so no onset is given. A clear window, in which it stays under 1 just above the plasmon, is looked for only where the plasmon lies under 5 eV.", "The absorption of a small sphere of it in water has no strong, clear peak between 0.5 and 5 eV, but rises to 39 μm² per μm³ by 5 eV. The sphere's plasmon needs ε₁ near −3.5 and a small ε₂.", "From 4.69 eV to 4.76 eV, ε₁ is negative for one polarisation and positive for another. But to count as hyperbolic it has to be larger in size than ε₂ in both, and no such range is 0.05 eV wide. Within that stretch it comes nearest at 4.72 eV, where ε is 0.50 + 16i across c and −0.57 + 15i along c."]}, "run_times": {"this_property": ["r²SCAN single point with independent-particle optics (8 atoms, 490 k-points, 245-point k-mesh for the optics, 135 bands, k·p interpolation between the k-points): 93 s on 4 vCPUs (AMD EPYC)."]}}